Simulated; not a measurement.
{"formula": "Zn4(P2S6)3", "space_group": "C2/m", "property": "orbital make-up of the electronic states", "method": {"name": "r²SCAN+rVV10, with Löwdin's projections of the states", "program": "our DFT code", "known_error": "In our tests on 61 crystals, our DFT code and VASP agreed within 0.05 eV on a centre and 1 point on a share nine times in ten, but another choice of orbitals often changes a share by 10 to 60% of itself, and typically moves a centre by 0.1 eV, or by 0.3 for an early metal's d and 0.7 for a metal's p."}, "notes": ["Our DFT code projects the states on free atoms' orbitals, made orthogonal by Löwdin's method, and our own script averages over energy, so counts and shares are approximate.", "A shell's centre is the mean energy of the middle 80% of its filled states, over all its element's atoms, and its marks are the means around their 10% and 90% points. Its count includes its share of the bonds, so a formally empty shell has one too.", "In our tests against measurement (in arXiv:1505.05245 and arXiv:2007.11150), r²SCAN put the d states of Zn and Cd 1.6 to 3.2 eV too high.", "Energies are from the valence-band top, and states are counted down to −17 eV. A shell may have gaps between its marks, so its centre is a mean and needn't be a level. Weight in a distant band can pull a mark far out, and the centre too.", "The shares of the highest filled and the lowest empty state are means over any states that are degenerate with them. Those within 0.3 eV can differ, since a flatter band nearby can outweigh that state.", "The rest of the states lies in shells that aren't named, such as most elements' outer s, or in no orbital, as between the atoms. Most metals' empty p shells aren't projected on, so their neighbours' counts and shares take in part of that weight.", "The remaining notes are on the crystal's structure and ground state.", "The gap in r²SCAN+rVV10 is typically 20 to 30% too narrow, by our tests."], "structure": {"cell": {"a": 18.169, "b": 10.608, "c": 6.531, "beta": 95.74}, "sites": [["Zn", "8j", 0.1255, 0.1738, 0.1751], ["P", "4i", 0.0241, 0, 0.8495], ["P", "4i", 0.2805, 0, 0.1228], ["P", "4i", 0.3751, 0, 0.7923], ["S", "4i", 0.0733, 0, 0.3441], ["S", "4i", 0.2583, 0, 0.7954], ["S", "4i", 0.3966, 0, 0.119], ["S", "8j", 0.0804, 0.1621, 0.829], ["S", "8j", 0.0842, 0.3498, 0.3419], ["S", "8j", 0.2474, 0.3383, 0.7469]], "relaxed_in": "r²SCAN+rVV10", "starting_structure": "a measured one from the Crystallography Open Database"}, "values": {"filled_shells": {"Zn 3d": {"electrons_per_atom": 10.0, "centre_eV": -6.32, "lower_mark_eV": -6.6, "upper_mark_eV": -5.4}, "P 3p": {"electrons_per_atom": 2.8, "centre_eV": null, "lower_mark_eV": null, "upper_mark_eV": -3.3}, "S 3p": {"electrons_per_atom": 4.6, "centre_eV": -2.67, "lower_mark_eV": -6.5, "upper_mark_eV": -0.6}}, "shares_within_0.3_eV_of_the_valence_band_top_percent": {"S 3p": 96, "Zn 3d": 1, "P 3p": 1, "the rest": 2}, "shares_within_0.3_eV_of_the_conduction_band_bottom_percent": {"S 3p": 54, "P 3p": 17, "the rest": 29}, "shares_of_the_highest_filled_state_percent": {"S 3p": 96, "Zn 3d": 2, "the rest": 2}, "shares_of_the_lowest_empty_state_percent": {"S 3p": 56, "P 3p": 14, "the rest": 30}}, "ground_state": {"method": "r²SCAN+rVV10", "program": "our DFT code", "energy_above_hull_meV_per_atom": 0, "magnetic_order": "none"}, "notes_on_the_results": {"notes": ["Part of P 3p lies far down, among the s bands, which pull its lower mark down to −13.5 eV, and can pull its centre too, which comes out at −7.54 eV, so neither is given as a value."]}, "run_times": {"this_property": ["Our DFT code, r²SCAN+rVV10 single point with density of states (28 atoms, 36 k-points, 324-point k-mesh for the density of states): 55 s on 16 vCPUs (AMD EPYC)."]}}